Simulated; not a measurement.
{"formula": "Ba4O3", "space_group": "P-43m", "property": "Seebeck coefficient against doping and temperature", "of": {"carriers": "electrons"}, "method": {"name": "Boltzmann equation at a constant relaxation time, on r²SCAN's bands with spin–orbit coupling and without rVV10", "program": "The DFT code and BoltzTraP2 26.3.1", "known_error": "In our tests on 18 doped crystals with gaps under 1 eV in r²SCAN, it missed 76 measured coefficients by 24 μV/K in the median, and nine in ten by under 100."}, "notes": ["BoltzTraP2 interpolated the bands from 139 k-points that symmetry leaves distinct, and misses further points near the edges by about 1 meV.", "Each mass is that of one parabolic band with as many electrons and the same conductivity or Seebeck coefficient. Those are of the electrons alone, and count the undoped crystal's own among them.", "While one sign of carrier conducts, the coefficient depends on how the relaxation time changes with energy, and not on its length. The second set of values has scattering in proportion to the density of states, which in doped crystals missed measurements by more, nearly always falling short, and sometimes had the wrong sign.", "The highest power factor is sought among the dopings of 10¹⁷ to 10²¹ per cm³ that give the coefficient the carriers' own sign, and leave the Fermi level within 0.5 eV of the gap.", "Doping only moves the Fermi level in the static crystal's bands, which is crude at 10²¹ per cm³. Phonon drag and polarons are left out, and whether the crystal can be so doped or so heated isn't calculated."], "caution": "Some of these results are doubtful; see the notes after them.", "values": {"net_doping_per_cm3": [1e+18, 1e+19, 1e+20, 1e+21], "seebeck_coefficient_microvolt_per_K": {"300 K": [-561, -374, -182, -42], "600 K": [-94, -261, -250, -78], "900 K": [-29, -60, -210, -102]}, "seebeck_coefficient_with_scattering_by_density_of_states_microvolt_per_K": {"300 K": [-518, -337, -148, -6], "600 K": [-25, -191, -207, -34], "900 K": [-5, -30, -162, -59]}, "conductivity_over_relaxation_time_1e18_per_ohm_m_s": {"300 K": [0.076, 0.75, 7.2, 49], "600 K": [0.77, 1.0, 5.9, 43], "900 K": [3.6, 3.6, 5.9, 36]}, "undoped_seebeck_coefficient_microvolt_per_K": {"300 K": -152, "600 K": -67, "900 K": -26}, "undoped_seebeck_coefficient_with_scattering_by_density_of_states_microvolt_per_K": {"300 K": 32, "600 K": -2, "900 K": -2}, "undoped_conductivity_over_relaxation_time_1e18_per_ohm_m_s": {"300 K": 0.013, "600 K": 0.76, "900 K": 3.6}, "undoped_carriers_of_each_sign_per_cm3": {"300 K": 9.8e+16, "600 K": 7.1e+18, "900 K": 4e+19}, "fermi_level_above_the_conduction_band_bottom_eV": {"300 K": [-0.11, -0.05, 0.02, 0.17], "600 K": [-0.18, -0.15, -0.04, 0.15], "900 K": [-0.18, -0.17, -0.1, 0.12]}, "conductivity_mass_in_electron_masses": {"300 K": [0.38, 0.38, 0.39, 0.57], "600 K": [0.46, 0.46, 0.48, 0.66], "900 K": [0.59, 0.59, 0.6, 0.79]}, "seebeck_mass_in_electron_masses": {"300 K": [1.8, 1.8, 1.8, 1.4], "600 K": [1.6, 1.6, 1.6, 1.4], "900 K": [1.5, 1.5, 1.5, 1.2]}, "highest_power_factor_over_relaxation_time_1e10_W_per_m_K2_s": {"300 K": 24, "600 K": 45, "900 K": 51}, "doping_at_that_power_factor_per_cm3": {"300 K": 1e+20, "600 K": 3e+20, "900 K": 4e+20}, "seebeck_coefficient_at_that_power_factor_microvolt_per_K": {"300 K": -164, "600 K": -172, "900 K": -165}, "gap_of_these_bands_eV": 0.33}, "structure": {"cell": {"a": 6.029}, "sites": [["Ba", "4e", 0.2673, 0.2673, 0.2673], ["O", "3c", 0, 0.5, 0.5]], "relaxed_in": "r²SCAN+rVV10", "starting_structure": "a calculated one from the Alexandria database"}, "ground_state": {"method": "r²SCAN+rVV10", "program": "dft", "energy_above_hull_meV_per_atom": 123, "magnetic_order": "none"}, "notes_on_the_results": {"notes": ["The undoped crystal's own electrons and holes change the coefficient by 10 μV/K or more up to 10¹⁸ per cm³ at 300 K, up to 10¹⁹ at 600 K and up to 10²⁰ at 900 K, and the second set's often at heavier doping and lower temperature too. Those values hang on the gap, and on giving electrons and holes the same relaxation time. r²SCAN usually makes a gap too narrow. HSE06 gives these bands a gap of 0.46 eV.", "The bands have a gap of 0.33 eV, against a gap of 0.33 eV without spin–orbit coupling.", "Within 0.3 eV of their bottom, the conduction bands have minima at X (3 valleys). Valleys with a barrier of under 15 meV between them count as one.", "The undoped values hang on the gap, and the coefficient above all on the assumption that electrons and holes have the same relaxation time. At 300 K the two sets disagree even in its sign, so the bands alone don't settle it. At 300 K they hold only for a perfect crystal, since a real one's defects can outnumber so few carriers.", "The remaining notes are on the crystal's structure and ground state.", "Another structure of this formula, one from Alexandria in space group R-3m, lies 79 meV per atom below the crystal.", "In r²SCAN+rVV10, a gap as narrow as this crystal's is often half the real one, or less."]}, "run_times": {"this_property": ["r²SCAN single point, 2 runs (7 atoms): 7 s (54 k-points) and 9 s (256 k-points) on 4 vCPUs (AMD EPYC).", "r²SCAN single point with band energies, 3 runs (7 atoms, 5×5×5 k-mesh): from 8 s (bands at 10 k-points) to 16 s (bands at 28 k-points) on 4 vCPUs (AMD EPYC), summing to 38 s.", "r²SCAN+SOC single point with band energies, 4 runs (7 atoms, 5×5×5 k-mesh): from 10 s (bands at 19 k-points) to 13 s (bands at 59 k-points) on 16 vCPUs (AMD EPYC), summing to 43 s.", "BoltzTraP2, band interpolation and Boltzmann transport (7 atoms, 14 bands, 139 irreducible k-points): 8 s on 4 vCPUs (Intel Xeon).", "BoltzTraP2, band interpolation and search for valleys (7 atoms, 14 bands, 139 irreducible k-points): 5 s on 4 vCPUs (Intel Xeon).", "Together these used 16 vCPU-minutes."]}}